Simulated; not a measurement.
{"formula": "Pt5Se4", "space_group": "P2_1/c", "property": "relaxed structure and ground state", "method": {"name": "optB86b-vdW", "program": "VASP 6.6.1", "in_general": "The crystal is relaxed with density functional theory in VASP, a plane-wave PAW code, using optB86b-vdW, a nonlocal van der Waals functional, with spin. DFT starts from a learned potential's guess (PET-MAD or PET-OMat) where that lies near the starting structure, and from the starting structure too where the guess goes far. A few collinear magnetic orders are tried wherever a moment survives, and the relaxation keeps the starting symmetry unless such an order lowers it. All this is at 0 K, for perfectly ordered crystals, without zero-point energy, spin–orbit coupling or a Hubbard U. VASP gives the energies, forces and stresses, and our own optimiser moves the atoms and the cell, with the stress corrected for the finite cutoff."}, "structure": {"cell": {"a": 6.641, "b": 4.651, "c": 11.227, "beta": 101.42}, "sites": [["Pt", "2a", 0, 0, 0], ["Pt", "4e", 0.223, 0.1629, 0.673], ["Pt", "4e", 0.3315, 0.6671, 0.0022], ["Se", "4e", 0.0891, 0.1356, 0.3612], ["Se", "4e", 0.4846, 0.538, 0.3554]], "relaxed_in": "optB86b-vdW", "starting_structure": "a measured one from the Crystallography Open Database", "before_relaxation": {"space_group": "P2_1/c", "cell": {"a": 6.577, "b": 4.61, "c": 11.122, "beta": 101.59}, "sites": [["Pt", "2a", 0, 0, 0], ["Pt", "4e", 0.223, 0.163, 0.674], ["Pt", "4e", 0.331, 0.67, 0.003], ["Se", "4e", 0.089, 0.132, 0.364], ["Se", "4e", 0.491, 0.532, 0.359]]}}, "values": {"volume_Å3_per_atom": 18.88, "density_g_per_cm3": 12.62, "formation_energy_eV_per_atom": -0.288, "band_gap_eV": 0.0, "magnetic_order": "none"}, "measured": ["Measured at an unlisted temperature: a = 6.577 Å, b = 4.610 Å, c = 11.122 Å and β = 101.59° (Matković and Schubert, Journal of the Less Common Metals, 1977; COD 9012387). The relaxed volume is 2.9% larger. In the measured cell, the relaxed fractional coordinates put every atom within 0.06 Å of its measured place."], "notes_on_the_results": {"notes": ["Relaxed Pt₅Se₄: space group P2_1/c, 18 atoms in the primitive cell, 18.88 Å³ per atom, 12.62 g/cm³", "Neighbours: Pt1 has 2 Se at 2.45 Å and 4 Pt (2 at 2.69 and 2 at 2.70 Å). Pt2 has 4 Se (2 at 2.46, 1 at 2.58 and 1 at 2.62 Å) and 2 Pt at 2.66 and 2.70 Å [PtSe₄, with angles of 77 to 164°; 1 more Se at 3.44 Å]. Pt3 has 3 Se (1 at 2.46, 1 at 2.50 and 1 at 2.51 Å) and 3 Pt (1 at 2.66, 1 at 2.69 and 1 at 2.73 Å). Se1 has 4 Pt (1 at 2.45, 2 at 2.46 and 1 at 2.62 Å). Se2 has 4 Pt at 2.46 to 2.58 Å.", "Formation energy: −0.288 eV per atom, from fcc Pt (space group Fm-3m) and trigonal Se (space group P3_121).", "Magnetism: no moments. No lower state came from starting with parallel spins.", "Band gap (optB86b-vdW): none, so it is a metal. The density of states at the Fermi level, averaged over about 0.1 eV, is 0.33 per eV per atom."]}, "run_times": {"this_calculation": ["VASP, optB86b-vdW single point, 4 runs (18 atoms): from 64 s (72 k-points, light settings) to 3.5 min (72 k-points, spin-polarised, light settings) on 32 vCPUs (AMD EPYC), summing to 10 min.", "The learned potential PET-OMat, finite-difference Hessian to precondition DFT's relaxation (18 atoms): 9 s on 4 vCPUs (AMD EPYC).", "VASP, optB86b-vdW relaxation (18 atoms, 72 k-points, 4 steps): 8.1 min on 32 vCPUs (AMD EPYC).", "VASP, optB86b-vdW single point with band energies (18 atoms, 144 k-points, bands at 609 k-points): 15 min on 32 vCPUs (AMD EPYC).", "Together these used 18 vCPU-hours."]}}